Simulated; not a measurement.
{"title": "AsH₃(g) + H* → AsH₂* + H₂(g), at a surface Si atom on H-covered Si(001)-2×1", "sort": "exchange with a surface group", "process": "epitaxy on Si from the vapour, or its doping, pretreatment or contamination", "equation": "AsH₃(g) + H* → AsH₂* + H₂(g)", "surface": "H-covered Si(001)-2×1: rows of dimers, eight to a cell. Each dangling bond bears H. The site is a surface Si atom. In the equation, * marks a group on the surface.", "molecules": ["arsine"], "series": [{"series": "exchange with a surface group, as the reaction changes (crystal: Si; face: (001)-2×1; cover of the other sites: H; at a surface Si atom)", "what_changes": "the reaction", "here": "AsH₃(g) + H* → AsH₂* + H₂(g)"}, {"series": "exchange with a surface group, as the crystal changes (reaction: AsH₃(g) + H* → AsH₂* + H₂(g); face: (001)-2×1; cover of the other sites: H)", "what_changes": "the crystal", "here": "Si, at a surface Si atom"}, {"series": "exchange with a surface group, as the face changes (reaction: AsH₃(g) + H* → AsH₂* + H₂(g); crystal: Si; cover of the other sites: H)", "what_changes": "the face", "here": "(001)-2×1, at a surface Si atom"}, {"series": "exchange with a surface group, as the site's atoms change (reaction: AsH₃(g) + H* → AsH₂* + H₂(g); crystal: Si; face: (001)-2×1; cover of the other sites: H)", "what_changes": "the site's atoms", "here": "at a surface Si atom"}], "method": {"slab": "The slab has 7 atomic layers, and was built at the bulk's r²SCAN+rVV10 lattice constants. Its lowest two layers are held, as is the underside's ending of H. The top's reconstruction and cover were chosen, and weren't tested against others. For this record DFT relaxed all but the 64 held atoms of the slab's 160 (Si₁₁₂H₄₈), in a periodic cell of 15.37 by 15.37 Å at 90° (2.36 nm²) that is 27.5 Å high.", "dft": "Plane-wave PAW DFT in our DFT code, with a cutoff of 510 eV (around which the plane waves fade out), the single k-point (0.25, 0.25), Gaussian smearing of 0.02 eV and a dipole correction. Each gas is one molecule in a box, at the same cutoff. Structures were converged on r²SCAN+rVV10's own forces, to 0.03 eV/Å unless a doubt says otherwise, by our optimiser, in which a learned potential only chooses the next point. Each energy is then a single point with a search for lower electronic states, magnetic ones included. The values in HSE06-D3(BJ), rev-vdW-DF2, RPBE and ωB97M-V are such single points on r²SCAN+rVV10's structures, and not those methods' own minima or saddles. RPBE has no dispersion term, so can put a state that dispersion binds, as it does a large adsorbed molecule, far too high.", "search": "Paths were searched with the potential PET-MAD (PET-MAD-S 1.6, learned from r²SCAN without spin), with D3(BJ) added. From 1 choice of reacting atoms it relaxed 112 poses with the bonds half made, tried to climb from 20 of them to saddles, and drove the bonds from 10 other starts, and found 23 paths, repeats included. 5 of the lowest paths were then tried in DFT. The record gives one that runs downhill from the gas if there is one, and otherwise the lowest, preferring those without side reactions. Each saddle has a negative curvature in DFT, and was followed down on both sides. A lower path, or another reaction altogether, may exist. Any barrier between the gas and the path's start wasn't searched for in DFT.", "clusters": "A value “on a cluster” is the slab's in ωB97M-V, plus the named method's less ωB97M-V's on H13AsSi4, which is cut from each structure around the reacting atoms, with H on its 8 cut bonds. A gas is its own cluster. Those runs are our DFT code's, all-electron and scalar-relativistic, with the functionals in x2c-TZVPPall with added diffuse functions, and with no counterpoise correction. CCSD(T) is on restricted Hartree–Fock orbitals, with a frozen core and frozen natural orbitals, in x2c-TZVPPall, and MP2 adds the step to x2c-QZVPPall with diffuse functions, without extrapolating. Whatever the cluster leaves out, such as most of a molecule's binding by dispersion, stays the hybrid's. As a test of the cut, the change from r²SCAN+rVV10 to ωB97M-V in the barrier differs by 0.04 eV between cluster and slab, or 2% of that value.", "zero_point_terms": "They are harmonic, from the vibrations of 10 atoms at and around the reacting bonds, with all the others held. Each is for r²SCAN+rVV10's own states, and needn't suit a method whose value is between others.", "warnings": "The optimiser's points go through the program's interface for dynamics, which can warn of a trajectory's energy whenever the search jumps to an unrelated structure. A real change of electronic state at a given structure shows against its single point, and is then listed as a doubt."}, "known_errors": ["This sort of step hasn't been checked against measurements. Where 17 of our saddles' energies from the gas were set against experiments, mostly for small molecules on silicon and metals, r²SCAN+rVV10 was off by 0.38 eV on average (70% of their mean size), and too low in 16. On the same structures the error was 0.30 eV (55%) in rev-vdW-DF2, 0.28 eV (51%) in RPBE.", "In 94 random steps of this kind, a second search with two to four times the tries found a path more than 0.1 eV lower, or one with no barrier, in 6, where barriers averaged 1.0 eV. Six slower ones hadn't ended, and neither search can find a mechanism that wasn't among its routes.", "On our structures, mostly of non-metals, VASP's single points repeated 133 of r²SCAN+rVV10's barriers to 0.008 eV on average (1% of their mean size), and 159 reaction energies to 0.012 eV (1%). A finer k-mesh moved such values by under 0.01 eV on average (under 1%), and by 0.17 eV at most.", "Energies are electronic ones, extrapolated to no smearing, with no zero-point, thermal or entropy terms and no spin–orbit coupling. They hold for this slab and coverage, and the slab's size wasn't varied for this case."], "reacting_bonds": {"site_and_mechanism": "the two bonds swap partners", "bonds_to_form": ["As161–Si11", "H162–H159"], "bonds_to_break": ["As161–H162", "Si11–H159"]}, "outcome": "One saddle was found on the path.", "values": [{"quantity": "barrier", "definition": "The energy of the saddle less that of the path's start.", "eV": {"r²SCAN+rVV10": 2.04, "CCSD(T) on a cluster": 2.43, "HSE06-D3(BJ)": 2.09, "rev-vdW-DF2": 1.9, "RPBE": 1.97, "ωB97M-V": 2.47}, "agreement": "The slab's 4 methods with dispersion span 0.57 eV, or 28% of r²SCAN+rVV10's value.", "zero_point_term_to_add_eV": {"r²SCAN+rVV10": -0.08}}, {"quantity": "saddle's energy from the gas", "definition": "The energy of the saddle less that of the reactants apart. It's negative where the saddle lies below the gas's level.", "eV": {"r²SCAN+rVV10": 1.84, "CCSD(T) on a cluster": 2.16, "HSE06-D3(BJ)": 1.76, "rev-vdW-DF2": 1.7, "RPBE": 2.18, "ωB97M-V": 2.19}, "agreement": "The slab's 4 methods with dispersion agree on the sign, and span 0.49 eV, or 27% of r²SCAN+rVV10's value. RPBE, without dispersion, has the same sign as r²SCAN+rVV10.", "zero_point_term_to_add_eV": {"r²SCAN+rVV10": -0.05}}, {"quantity": "reverse barrier", "definition": "The energy of the saddle less that of the path's end.", "eV": {"r²SCAN+rVV10": 2.26, "CCSD(T) on a cluster": 2.58, "HSE06-D3(BJ)": 2.32, "rev-vdW-DF2": 2.17, "RPBE": 2.31, "ωB97M-V": 2.58}, "agreement": "The slab's 4 methods with dispersion span 0.41 eV, or 18% of r²SCAN+rVV10's value.", "zero_point_term_to_add_eV": {"r²SCAN+rVV10": 0.01}}, {"quantity": "largest rise", "definition": "Each method's own largest rise from one state to a later one, between the reactants and the products, among the states that it calculated. In r²SCAN+rVV10 it's from the path's start to the saddle.", "eV": {"r²SCAN+rVV10": 2.04, "CCSD(T) on a cluster": 2.43, "HSE06-D3(BJ)": 2.09, "rev-vdW-DF2": 1.9, "RPBE": 2.18, "ωB97M-V": 2.47}, "agreement": "The slab's 4 methods with dispersion span 0.57 eV, or 28% of r²SCAN+rVV10's value.", "zero_point_term_to_add_eV": {"r²SCAN+rVV10": -0.08}}, {"quantity": "adsorption energy", "definition": "The energy of the path's start less that of the reactants apart. It's negative where the gas binds, before it reacts. Only places near the reacting sites were searched.", "eV": {"r²SCAN+rVV10": -0.2, "CCSD(T) on a cluster": -0.27, "HSE06-D3(BJ)": -0.34, "rev-vdW-DF2": -0.2, "RPBE": 0.2, "ωB97M-V": -0.28}, "agreement": "The slab's 4 methods with dispersion agree on the sign, and span 0.14 eV, or 70% of r²SCAN+rVV10's value. RPBE, without dispersion, has the opposite sign to r²SCAN+rVV10.", "zero_point_term_to_add_eV": {"r²SCAN+rVV10": 0.04}}, {"quantity": "reaction energy", "definition": "The energy of the products apart less that of the reactants apart. It's negative where the step releases energy. The surface after was relaxed from this path's end, and may not be in its lowest form.", "eV": {"r²SCAN+rVV10": -0.41, "CCSD(T) on a cluster": -0.39, "HSE06-D3(BJ)": -0.52, "rev-vdW-DF2": -0.44, "RPBE": -0.17, "ωB97M-V": -0.36}, "agreement": "The slab's 4 methods with dispersion agree on the sign, and span 0.16 eV, or 39% of r²SCAN+rVV10's value. RPBE, without dispersion, has the same sign as r²SCAN+rVV10.", "zero_point_term_to_add_eV": {"r²SCAN+rVV10": -0.09}}, {"quantity": "reaction energy before anything leaves", "definition": "The energy of the path's end less that of the reactants apart.", "eV": {"r²SCAN+rVV10": -0.42, "CCSD(T) on a cluster": -0.42, "HSE06-D3(BJ)": -0.56, "rev-vdW-DF2": -0.47, "RPBE": -0.14, "ωB97M-V": -0.39}, "agreement": "The slab's 4 methods with dispersion agree on the sign, and span 0.17 eV, or 40% of r²SCAN+rVV10's value. RPBE, without dispersion, has the same sign as r²SCAN+rVV10.", "zero_point_term_to_add_eV": {"r²SCAN+rVV10": -0.05}}, {"quantity": "desorption energy of what leaves", "definition": "The energy of the products apart less that of the path's end. It includes the surface's relaxation afterwards, and no barrier to it was searched for.", "eV": {"r²SCAN+rVV10": 0.01, "CCSD(T) on a cluster": 0.03, "HSE06-D3(BJ)": 0.04, "rev-vdW-DF2": 0.03, "RPBE": -0.04, "ωB97M-V": 0.03}, "agreement": "The slab's 4 methods with dispersion agree on the sign, and span 0.03 eV.", "zero_point_term_to_add_eV": {"r²SCAN+rVV10": -0.04}}], "rate_constants": {"about": "log₁₀ of rates in s⁻¹ over one saddle at one site, by harmonic transition-state theory. Each takes its method's energies, and r²SCAN+rVV10's quantum vibrations of the atoms that the zero-point terms cover, with those under 50 cm⁻¹ raised to that. The spread is that of the methods with dispersion. It isn't the whole error, since tunnelling, other paths, anharmonic motion and the other atoms' entropy are left out. None is given where a barrier is too low for the theory, or from a molecule that the method binds by under 3kT. They haven't been checked against measurements, and aren't rates of growth or etching.", "tables": [{"of": "From the gas over the saddle. It's for a free site and an ideal gas at 1 Torr, and holds while adsorbed molecules mostly desorb again. None is given where they would mostly fill the site.", "rates": [{"celsius": 400, "log10_per_second": {"r²SCAN+rVV10": -10.9, "CCSD(T) on a cluster": -13.3, "HSE06-D3(BJ)": -10.3, "rev-vdW-DF2": -9.9, "RPBE": -13.5, "ωB97M-V": -13.5}, "spread_in_decades": 3.6}, {"celsius": 600, "log10_per_second": {"r²SCAN+rVV10": -7.7, "CCSD(T) on a cluster": -9.5, "HSE06-D3(BJ)": -7.2, "rev-vdW-DF2": -6.9, "RPBE": -9.6, "ωB97M-V": -9.7}, "spread_in_decades": 2.8}, {"celsius": 800, "log10_per_second": {"r²SCAN+rVV10": -5.6, "CCSD(T) on a cluster": -7.1, "HSE06-D3(BJ)": -5.2, "rev-vdW-DF2": -5.0, "RPBE": -7.2, "ωB97M-V": -7.2}, "spread_in_decades": 2.2}, {"celsius": 1000, "log10_per_second": {"r²SCAN+rVV10": -4.1, "CCSD(T) on a cluster": -5.4, "HSE06-D3(BJ)": -3.8, "rev-vdW-DF2": -3.6, "RPBE": -5.5, "ωB97M-V": -5.5}, "spread_in_decades": 1.9}]}, {"of": "From the path's start over the saddle. The molecule can desorb instead, so this doesn't rank gases by how readily they react.", "rates": [{"celsius": 400, "log10_per_second": {"r²SCAN+rVV10": null, "CCSD(T) on a cluster": -5.5, "HSE06-D3(BJ)": -2.9, "rev-vdW-DF2": null, "RPBE": null, "ωB97M-V": -5.7}}, {"celsius": 600, "log10_per_second": {"r²SCAN+rVV10": null, "CCSD(T) on a cluster": -1.4, "HSE06-D3(BJ)": 0.5, "rev-vdW-DF2": null, "RPBE": null, "ωB97M-V": -1.6}}, {"celsius": 800, "log10_per_second": {"r²SCAN+rVV10": null, "CCSD(T) on a cluster": null, "HSE06-D3(BJ)": 2.7, "rev-vdW-DF2": null, "RPBE": null, "ωB97M-V": null}}]}]}, "states": {"about": "All of these are r²SCAN+rVV10's, unless a key names another method. An atom's number is its place in the cell, and a bonded neighbour is any atom within about 1.3 times the sum of the covalent radii, which at a saddle can be a mere contact. Energies count from the surface before the step, with any arriving gas far away. An imaginary wavenumber is from DFT's curvature along a direction that the optimiser's model gave, so its size is a lower limit. Stiff vibrations are the harmonic ones above 1300 cm⁻¹, of the atoms around the reacting bonds alone. Bader's charges are left out where their basins were doubtful, and on a slab with covalent bonds between like atoms, where their signs can mislead. Löwdin's are on another scale, and are too positive by the electrons that their orbitals miss, as their mean shows. A slab's gap and edges are those of the whole thin slab at its k-points, surface states and underside included, so they aren't the material's own. Those points omit Γ, so they can overstate even the slab's gap, and serve only to compare states. Where a molecule has no bound empty level, its LUMO is a state of its box. The dipole is the whole cell's, and is positive where its positive end is on top.", "in_order": [{"state": "the surface before the step", "is": "a minimum", "lengths_Å": {"Si11–H159": 1.49}, "stiff_vibrations_per_cm": [2154, 2161], "bonded_neighbours_Å": {"Si11": "H159 1.49, Si23 2.36, Si27 2.36, Si12 2.41", "H159": "Si11 1.49"}, "loewdin_charges_e": {"Si11": 0.15, "H159": -0.04, "mean of all atoms": 0.04}, "gap_eV": {"r²SCAN+rVV10": 1.98, "HSE06-D3(BJ)": 2.43}, "band_edges_from_the_vacuum_eV": {"r²SCAN+rVV10": {"highest_filled": -5.37, "lowest_empty": -3.4}, "HSE06-D3(BJ)": {"highest_filled": -5.62, "lowest_empty": -3.19}}, "dipole_e_Å": 0.21}, {"state": "the arriving gas", "is": "a molecule of AsH₃", "lengths_Å": {"As161–H162": 1.52}, "stiff_vibrations_per_cm": [2189, 2204, 2204], "bonded_neighbours_Å": {"As161": "H164 1.52, H163 1.52, H162 1.52", "H162": "As161 1.52"}, "loewdin_charges_e": {"As161": 0.09, "H162": 0.03, "mean of all atoms": 0.04}, "homo_lumo_gap_eV": {"r²SCAN+rVV10": 6.79, "HSE06-D3(BJ)": 6.85}}, {"state": "the path's start", "is": "a minimum", "energy_eV": -0.2, "lengths_Å": {"As161–Si11": 3.97, "H162–H159": 2.72, "As161–H162": 1.52, "Si11–H159": 1.49}, "stiff_vibrations_per_cm": [2155, 2164, 2175, 2192, 2201], "bonded_neighbours_Å": {"Si11": "H159 1.49, Si23 2.36, Si27 2.36, Si12 2.40", "H159": "Si11 1.49", "As161": "H162 1.52, H163 1.52, H164 1.52", "H162": "As161 1.52"}, "loewdin_charges_e": {"Si11": 0.15, "H159": -0.06, "As161": 0.08, "H162": 0.02, "mean of all atoms": 0.04}, "gap_eV": {"r²SCAN+rVV10": 1.97, "HSE06-D3(BJ)": 2.43}, "dipole_e_Å": 0.24}, {"state": "the saddle", "is": "a saddle", "energy_eV": 1.84, "lengths_Å": {"As161–Si11": 2.82, "H162–H159": 0.99, "As161–H162": 1.78, "Si11–H159": 1.79}, "angles_deg": {"H162–As161–Si11": 63, "H159–Si11–As161": 54, "As161–H162–H159": 107, "Si11–H159–H162": 134}, "imaginary_wavenumber_per_cm": 1075, "stiff_vibrations_per_cm": [1597, 1981, 2154, 2193], "bonded_neighbours_Å": {"Si11": "H159 1.79, Si23 2.35, Si27 2.36, Si12 2.42, As161 2.82", "H159": "H162 0.99, Si11 1.79", "As161": "H164 1.52, H163 1.56, H162 1.78, Si11 2.82", "H162": "H159 0.99, As161 1.78"}, "loewdin_charges_e": {"Si11": 0.13, "H159": -0.04, "As161": 0.04, "H162": 0.09, "mean of all atoms": 0.04}, "gap_eV": {"r²SCAN+rVV10": 1.93, "HSE06-D3(BJ)": 2.4}, "dipole_e_Å": 0.22}, {"state": "the path's end", "is": "a minimum", "energy_eV": -0.42, "lengths_Å": {"As161–Si11": 2.39, "H162–H159": 0.74, "As161–H162": 3.38, "Si11–H159": 4.24}, "stiff_vibrations_per_cm": [2154, 2154, 2168, 4403], "bonded_neighbours_Å": {"Si11": "Si27 2.35, Si23 2.36, Si12 2.41, As161 2.39", "H159": "H162 0.74", "As161": "H164 1.52, H163 1.52, Si11 2.39", "H162": "H159 0.74"}, "loewdin_charges_e": {"Si11": 0.11, "H159": 0.03, "As161": 0.02, "H162": 0.04, "mean of all atoms": 0.04}, "gap_eV": {"r²SCAN+rVV10": 1.97, "HSE06-D3(BJ)": 2.43}, "dipole_e_Å": 0.21}, {"state": "the surface after the step", "is": "a minimum", "lengths_Å": {"As161–Si11": 2.38}, "stiff_vibrations_per_cm": [2150, 2154, 2169], "bonded_neighbours_Å": {"Si11": "Si27 2.36, Si23 2.36, Si12 2.41, As161 2.38", "As161": "H164 1.52, H163 1.52, Si11 2.38"}, "loewdin_charges_e": {"Si11": 0.11, "As161": 0.02, "mean of all atoms": 0.04}, "gap_eV": {"r²SCAN+rVV10": 1.97, "HSE06-D3(BJ)": 2.43}, "band_edges_from_the_vacuum_eV": {"r²SCAN+rVV10": {"highest_filled": -5.38, "lowest_empty": -3.41}, "HSE06-D3(BJ)": {"highest_filled": -5.63, "lowest_empty": -3.21}}, "dipole_e_Å": 0.19}, {"state": "the leaving gas", "is": "a molecule of H₂", "lengths_Å": {"H162–H159": 0.74}, "stiff_vibrations_per_cm": [4431], "bonded_neighbours_Å": {"H159": "H162 0.74", "H162": "H159 0.74"}, "loewdin_charges_e": {"H159": 0.04, "H162": 0.04, "mean of all atoms": 0.04}, "homo_lumo_gap_eV": {"r²SCAN+rVV10": 10.91, "HSE06-D3(BJ)": 11.49}}]}, "structures": {"about": "Positions in Å of the reacting groups and the atoms that hold them, with the vacuum along +z. The slab is periodic in its plane, so two bonded atoms may be printed a cell apart. The minima and saddles are r²SCAN+rVV10's.", "the path's start": "Si11 8.43 7.68 14.99; Si12 10.84 7.69 14.98; Si23 7.80 5.76 13.77; Si27 7.80 9.61 13.79; H159 7.95 7.64 16.40; As161 5.74 9.34 17.39; H162 5.77 7.94 17.99; H163 4.58 9.76 18.27; H164 6.77 9.84 18.39", "the saddle": "Si11 8.39 7.67 14.99; Si12 10.81 7.70 14.98; Si23 7.78 5.76 13.76; Si27 7.82 9.60 13.76; H159 8.39 6.93 16.62; As161 6.50 8.15 17.03; H162 7.72 6.89 17.35; H163 5.44 9.06 17.73; H164 7.65 9.01 17.54", "the path's end": "Si11 8.39 7.70 14.99; Si12 10.80 7.69 14.98; Si23 7.80 5.77 13.77; Si27 7.80 9.61 13.75; H159 10.47 5.85 18.18; As161 7.51 7.65 17.21; H162 9.90 5.74 18.65; H163 6.37 8.58 16.83; H164 8.38 8.82 17.64"}, "run_times": ["relaxations with the learned potential PET-MAD and D3(BJ) (160 atoms): 26 s on 8 vCPUs (AMD EPYC).", "search for the step's paths with the learned potential PET-MAD and D3(BJ) (164 atoms): 2,108 s on 16 vCPUs (AMD EPYC).", "r²SCAN+rVV10 relaxation in our DFT code, with the learned potential PET-MAD choosing the steps, 5 runs (160 to 164 atoms): 46 to 189 s each on 16 vCPUs (AMD EPYC, Intel Xeon).", "r²SCAN+rVV10 single point in our DFT code, with a search for lower electronic states, 8 runs (160 to 164 atoms): 99 to 265 s each on 16 vCPUs (AMD EPYC).", "r²SCAN+rVV10 relaxation of a molecule in our DFT code, with the learned potential PET-MAD choosing the steps, 2 runs (2 to 4 atoms): 14 to 18 s each on 8 vCPUs (AMD EPYC).", "r²SCAN+rVV10 single point of a molecule in our DFT code, with a search for lower electronic states, 2 runs (2 to 4 atoms): 15 s each on 8 vCPUs (AMD EPYC).", "r²SCAN+rVV10 search for saddles and their ends in our DFT code, with the learned potential PET-MAD choosing the steps (164 atoms): 2,358 s on 16 vCPUs (AMD EPYC).", "rev-vdW-DF2 single point of a molecule in our DFT code, with a search for lower electronic states, 2 runs (2 to 4 atoms): 11 to 15 s each on 8 vCPUs (AMD EPYC).", "RPBE single point of a molecule in our DFT code, with a search for lower electronic states, 2 runs (2 to 4 atoms): 7 to 10 s each on 8 vCPUs (AMD EPYC).", "HSE06-D3(BJ) single point of a molecule in our DFT code, with a search for lower electronic states, 2 runs (2 to 4 atoms): 12 to 19 s each on 8 vCPUs (AMD EPYC, Intel Xeon).", "ωB97M-V single point of a molecule in our DFT code, with a search for lower electronic states, 2 runs (2 to 4 atoms): 36 to 56 s each on 8 vCPUs (AMD EPYC, Intel Xeon).", "rev-vdW-DF2 single point in our DFT code, with a search for lower electronic states (160 atoms): 60 s on 16 vCPUs (AMD EPYC).", "RPBE single point in our DFT code, with a search for lower electronic states (160 atoms): 47 s on 16 vCPUs (AMD EPYC).", "HSE06-D3(BJ) single point in our DFT code, with a search for lower electronic states (160 atoms): 34 s on one H200.", "ωB97M-V single point in our DFT code, with a search for lower electronic states (160 atoms): 67 s on one H200.", "rev-vdW-DF2 single points on 4 structures in our DFT code, with a search for lower electronic states (164 atoms): 337 s on 16 vCPUs (AMD EPYC).", "RPBE single points on 4 structures in our DFT code, with a search for lower electronic states (164 atoms): 206 s on 16 vCPUs (AMD EPYC).", "HSE06-D3(BJ) single points on 4 structures in our DFT code, with a search for lower electronic states (164 atoms): 76 s on one H200.", "ωB97M-V single points on 4 structures in our DFT code, with a search for lower electronic states (164 atoms): 297 s on one H200.", "r²SCAN+rVV10 force constants by finite differences in our DFT code, 5 runs (160 to 164 atoms): 451 to 946 s each on 16 vCPUs (AMD EPYC).", "r²SCAN+rVV10 force constants by finite differences in our DFT code, 2 runs (2 to 4 atoms): 38 to 49 s each on 8 vCPUs (AMD EPYC, Intel Xeon).", "single points of a molecule or a capped cluster in HSE06-D3(BJ), ωB97M-V, r²SCAN+rVV10, in a triple-zeta basis, in our DFT code, 7 runs (2 to 18 atoms): 3 to 12 s each on 8 vCPUs (AMD EPYC).", "CCSD(T) of a molecule or a capped cluster in a triple-zeta basis, with MP2 in a quadruple-zeta one, in our DFT code, 3 runs (2 to 14 atoms): 3 to 69 s each on 8 vCPUs (AMD EPYC).", "CCSD(T) of a molecule or a capped cluster in a triple-zeta basis, with MP2 in a quadruple-zeta one, in our DFT code, 4 runs (16 to 18 atoms): 34 to 59 s each on 16 vCPUs (AMD EPYC)."]}